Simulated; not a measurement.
{"formula": "Ca5Bi2", "space_group": "C2/c", "property": "band gap", "method": {"name": "HSE06, without phonons or spin–orbit coupling", "program": "dft", "known_error": "In our tests HSE06 closed several narrow gaps, of up to 0.3 eV, and an optical one of 0.75 eV. A zero can also be false where the real crystal has a lower symmetry."}, "caution": "The crystal's structure or ground state is in some doubt; see the notes after the results.", "values": {"band_gap_eV": 0.0}, "structure": {"cell": {"a": 17.044, "b": 6.822, "c": 8.496, "beta": 96.98}, "sites": [["Ca", "4e", 0, 0.1189, 0.25], ["Ca", "8f", 0.0937, 0.3701, 0.9262], ["Ca", "8f", 0.2233, 0.0777, 0.3196], ["Bi", "8f", 0.1042, 0.1889, 0.5802]], "relaxed_in": "r²SCAN+rVV10", "starting_structure": "a calculated one from the Alexandria database"}, "ground_state": {"method": "r²SCAN+rVV10", "program": "dft", "energy_above_hull_meV_per_atom": 91, "band_gap_eV": 0.0, "band_gap_with_spin_orbit_eV": 0.0, "magnetic_order": "ferromagnetic", "kind_of_order_is_decided_in_this_method": false}, "notes_on_the_results": {"notes": ["Neither spin has a gap at the Fermi level in HSE06.", "Most of the net moment is lost in this run of HSE06.", "The remaining notes are on the crystal's structure and ground state.", "The magnetic order is undecided, since a rougher run with opposed spins, which are slight within the atomic spheres, ended near or below parallel spins and wasn't followed up. DFT often gives a metal weak moments that the real one lacks, so this one's may not be real."]}, "run_times": {"this_property": ["HSE06 single point with band energies (14 atoms, 36 k-points, bands at 14 k-points, spin-polarised): 2.9 min on 32 vCPUs (Intel Xeon)."]}}